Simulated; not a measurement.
{"formula": "SrPtSn2Si", "space_group": "I4mm", "property": "relaxed structure and formation energy", "method": {"name": "r²SCAN", "program": "our DFT code", "known_error": "On alloys and other crystals with few anions or none in our tests, it missed measured formation enthalpies by 0.05 eV per atom and volumes by 1.5% on average. Its competing phases and elements may have used any of our builds. Put on one zero, their energies agreed within 0.13 meV per atom in nine of ten, but about one magnetic run in fifty ended in another state."}, "notes": ["A learned potential took the relaxation's first steps, and DFT finished it. No distortion of lower symmetry was looked for, except any that an order of spins or orbitals brings, so the crystal may be unstable against one.", "The values with spin–orbit coupling rest on a further run, with no atom moved. All the others leave it out. In our tests on six compounds, our DFT code and VASP differed by 0.01 eV per atom on average in the coupling's effect on the formation energy.", "The hull is built from a list of measured and predicted phases of these elements, in the same method. Most of those were relaxed by a learned potential and then loosely by DFT, which in a few left the potential's cell as it was.", "In our tests the cohesive energies of 22 transition metals missed by 0.4 eV per atom on average, and a compound carries its elements' errors in proportion.", "The states at the Fermi level are averaged over about 0.1 eV.", "The formation energy is relative to fcc Sr (ferromagnetic in r²SCAN, unlike the real metal; the moments lower that metal by about 8 meV per Sr atom), fcc Pt, grey Sn and diamond Si.", "Our list of phases has no other structure of this formula, so none was compared.", "r²SCAN puts grey tin, the reference for Sn, about 0.1 eV per atom too far below white tin, the metal (against the real difference in Mehl et al., arXiv:2010.07168). So a metal's formation energy can be about 0.1 eV too high for each Sn atom, as our fit to measured intermetallics also finds, with a wide scatter. That changes its energy above the hull only where elemental Sn is a competing phase."], "values": {"formation_energy_eV_per_atom": -0.639, "energy_above_hull_meV_per_atom": 44, "cohesive_energy_eV_per_atom": 4.37, "band_gap_eV": 0.0, "states_at_fermi_level_per_eV_per_atom": 0.27, "unenhanced_sommerfeld_coefficient_mJ_per_K2_per_mol_of_atoms": 0.63, "density_g_per_cm3": 7.78, "volume_Å3_per_atom": 23.4, "magnetic_order": "none", "formation_energy_with_spin_orbit_eV_per_atom": -0.629, "band_gap_with_spin_orbit_eV": 0.0, "states_at_fermi_level_with_spin_orbit_per_eV_per_atom": 0.27, "dimensions_of_bonding": 3, "is_polar": true, "nearest_neighbours_Å": {"Pt–Si": 2.32, "Pt–Sn": 2.7, "Sr–Si": 3.43}, "neighbours": {"Sr": "4 Si at 3.43 Å, 8 Sn (4 at 3.50 and 4 at 3.61 Å) and 4 Pt at 3.59 Å", "Pt": "1 Si at 2.32 Å, 4 Sn at 2.70 Å and 4 Sr at 3.59 Å", "Sn": "2 Pt at 2.70 Å, 2 Si at 2.88 Å, 4 Sn at 3.31 Å and 4 Sr (2 at 3.50 and 2 at 3.61 Å) [distorted cuboctahedron]", "Si": "1 Pt at 2.32 Å, 4 Sn at 2.88 Å and 4 Sr at 3.43 Å"}, "lowest_mixture_of_other_formulas": [{"formula": "SrPt2Si2", "space_group": "C2/c", "share_of_atoms": 0.5, "formation_energy_eV_per_atom": -1.004, "structure_is_from": "our own calculations"}, {"formula": "SrSn2", "space_group": "P6_3mc", "share_of_atoms": 0.3, "formation_energy_eV_per_atom": -0.604, "structure_is_by_analogy": true}, {"formula": "Sn", "share_of_atoms": 0.2}], "energy_above_that_mixture_meV_per_atom": 44}, "structure": {"cell": {"a": 4.674, "c": 10.711}, "sites": [["Sr", "2a", 0, 0, 0], ["Pt", "2a", 0, 0, 0.3702], ["Sn", "4b", 0, 0.5, 0.2431], ["Si", "2a", 0, 0, 0.5867]], "relaxed_in": "r²SCAN", "before_relaxation": {"source": "a calculated one from the Open Quantum Materials Database", "space_group": "I4mm", "cell": {"a": 4.707, "c": 10.78}, "sites": [["Sr", "2a", 0, 0, 0], ["Pt", "2a", 0, 0, 0.3714], ["Sn", "4b", 0, 0.5, 0.2429], ["Si", "2a", 0, 0, 0.5878]]}}, "notes_on_the_results": {"notes": ["No moments survive from a start with parallel spins."]}, "run_times": {"relaxation_and_ground_state": ["The learned potential PET-MAD, first guess at the structure, which DFT may not use (5 atoms): 10 s on 4 vCPUs (AMD EPYC).", "Our DFT code, r²SCAN single point, 4 runs (5 atoms): from 6 s (256 k-points, light settings) to 14 s (864 k-points) on 4 vCPUs (AMD EPYC), summing to 36 s.", "Our DFT code, r²SCAN relaxation (5 atoms, 400 k-points, 6 steps): 19 s on 4 vCPUs (AMD EPYC).", "Our DFT code, r²SCAN relaxation (5 atoms, 864 k-points, 4 steps): 11 s on 16 vCPUs (AMD EPYC).", "Our DFT code, r²SCAN single point with band energies (5 atoms, 400 k-points, bands at 172 k-points): 23 s on 4 vCPUs (AMD EPYC).", "Our DFT code, r²SCAN single point with density of states (5 atoms, 147 k-points, 1,176-point k-mesh for the density of states): 13 s on 4 vCPUs (AMD EPYC).", "Our DFT code, r²SCAN+SOC single point with density of states (5 atoms, 147 k-points, 1,176-point k-mesh for the density of states): 12 s on 16 vCPUs (AMD EPYC).", "Together these used 13 vCPU-minutes."]}}